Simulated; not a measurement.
{"formula": "Ca2BiVO6", "space_group": "Cmc2_1", "property": "relaxed structure and formation energy", "method": {"name": "r²SCAN", "program": "dft", "known_error": "On oxides and halides in our tests, it missed measured formation enthalpies by 0.07 eV per atom and volumes by 1% on average. Its competing phases and elements may have used any of our builds. Put on one zero, their energies agreed within 0.13 meV per atom in nine of ten, but about one magnetic run in fifty ended in another state."}, "notes": ["A learned potential took the relaxation's first steps, and DFT finished it. No distortion of lower symmetry was looked for, except any that an order of spins or orbitals brings, so the crystal may be unstable against one.", "The values with spin–orbit coupling rest on a further run, with no atom moved. All the others leave it out. In our tests on four compounds of Pb, formation energies lay 0.12 eV per atom below measured enthalpies on average without the coupling, and 0.03 below with it.", "The hull is built from a list of measured and predicted phases of these elements, in the same method. Most of those were relaxed by a learned potential and then loosely by DFT, which in a few left the potential's cell as it was.", "In our tests the cohesive energies of 22 transition metals missed by 0.4 eV per atom on average, and a compound carries its elements' errors in proportion.", "Without spin–orbit coupling, which lowers free atoms of Tl, Pb, Bi and Po, the cohesive energy is too high.", "A label such as O1 counts that element's sites, in the structure's order.", "The formation energy is relative to fcc Ca, rhombohedral Bi, bcc V and O₂ molecules.", "Our list of phases has no other structure of this formula, so none was compared."], "values": {"formation_energy_eV_per_atom": -2.703, "energy_above_hull_meV_per_atom": 0, "cohesive_energy_eV_per_atom": 5.52, "band_gap_eV": 3.25, "gap_is_direct": false, "least_direct_gap_eV": 3.3, "density_g_per_cm3": 4.93, "volume_Å3_per_atom": 14.69, "magnetic_order": "none", "formation_energy_with_spin_orbit_eV_per_atom": -2.66, "band_gap_with_spin_orbit_eV": 3.24, "least_direct_gap_with_spin_orbit_eV": 3.26, "dimensions_of_bonding": 3, "is_polar": true, "nearest_neighbours_Å": {"V–O": 1.71, "Bi–O": 2.2, "Ca–O": 2.29}, "neighbours": {"Ca": "7 O at 2.29 to 2.77 Å", "Bi": "7 O (4 at 2.20 to 2.23 and 3 at 2.97 to 3.05 Å)", "V": "4 O (2 at 1.71 and 2 at 1.72 Å) [VO₄ tetrahedron, angles 104 to 115°]", "O1": "1 V at 1.72 Å and 4 Ca (2 at 2.57 and 2 at 2.77 Å)", "O2": "1 V at 1.72 Å and 2 Ca at 2.37 Å", "O3": "2 Bi at 2.20 and 2.23 Å and 2 Ca at 2.29 and 2.32 Å", "O4": "1 V at 1.71 Å, 2 Ca at 2.37 and 2.53 Å and 1 Bi at 2.97 Å"}, "shortest_distances_of_other_pairs_Å": {"Ca–V": 3.19, "Ca–Ca": 3.49, "Bi–Bi": 3.51, "Ca–Bi": 3.57, "Bi–V": 3.63}, "lowest_mixture_of_other_formulas": [{"formula": "Ca10V6O25", "space_group": "P-6", "share_of_atoms": 0.586, "formation_energy_eV_per_atom": -3.093, "structure_is_from": "the Materials Project"}, {"formula": "CaBi2O4", "space_group": "C2/c", "share_of_atoms": 0.3, "formation_energy_eV_per_atom": -1.875, "structure_is_from": "the Materials Project"}, {"formula": "CaBiVO5", "space_group": "Pbca", "share_of_atoms": 0.114, "formation_energy_eV_per_atom": -2.522, "structure_is_from": "the Materials Project"}], "energy_above_that_mixture_meV_per_atom": -40}, "structure": {"cell": {"a": 8.877, "b": 11.937, "c": 5.545}, "sites": [["Ca", "8b", 0.1965, 0.1064, 0], ["Bi", "4a", 0, 0.4099, 0.0139], ["V", "4a", 0, 0.1836, 0.4523], ["O", "4a", 0, 0.0534, 0.3216], ["O", "4a", 0, 0.1825, 0.7621], ["O", "8b", 0.1525, 0.496, 0.7532], ["O", "8b", 0.1559, 0.2475, 0.3343]], "relaxed_in": "r²SCAN", "before_relaxation": {"source": "a calculated one from the Materials Project", "space_group": "Cmc2_1", "cell": {"a": 9.019, "b": 12.076, "c": 5.607}, "sites": [["Ca", "8b", 0.1977, 0.1069, 0], ["Bi", "4a", 0, 0.4104, 0.0154], ["V", "4a", 0, 0.1841, 0.4538], ["O", "4a", 0, 0.053, 0.3228], ["O", "4a", 0, 0.1839, 0.7666], ["O", "8b", 0.1535, 0.4952, 0.7541], ["O", "8b", 0.156, 0.2483, 0.3328]]}}, "measured": ["The measured static permittivity is 11.9, by microwave resonance, on a polycrystal (Li et al., Journal of Materials Science: Materials in Electronics, 2015)."], "notes_on_the_results": {"notes": ["Through its 7 O, Ca shares a face with 1 Ca, edges with 2 Ca, 3 Bi and 1 V, and corners with 4 Ca, 1 Bi and 3 V. Through its 7 O, Bi shares edges with 6 Ca, 2 Bi and 1 V, and corners with 2 Ca and 1 V. Through its 4 O, V shares edges with 2 Ca and 1 Bi, and corners with 6 Ca and 1 Bi.", "The relaxed crystal is itself among the listed phases, one from the Materials Project, and the Materials Project or the COD lists a sample in its space group.", "No moments survive from a start with parallel spins.", "The band gap is indirect, from a point near k = (0, 0.78, 0) to a point near k = (0.48, 0.52, 0.33). The least direct gap lies at the zone-boundary point k = (0.5, 0.5, 0). Here k is in the reciprocal axes of the conventional cell.", "Without spin–orbit coupling, a wide gap in r²SCAN of an oxide of Bi is typically within about 10% of the measured edge of absorption."]}, "run_times": {"relaxation_and_ground_state": ["r²SCAN single point, 3 runs (20 atoms): from 10 s (24 k-points) to 66 s (36 k-points, spin-polarised) on 4 vCPUs (AMD EPYC), summing to 98 s.", "r²SCAN relaxation (20 atoms, 36 k-points, 6 steps): 20 s on 4 vCPUs (Intel Xeon 6975P-C).", "r²SCAN single point with band energies, 3 runs (20 atoms, 36 k-points): from 20 s (bands at 30 k-points) to 32 s (bands at 58 k-points) on 4 vCPUs, summing to 79 s.", "r²SCAN+SOC single point with band energies (20 atoms, 24 k-points, bands at 13 k-points): 47 s on 4 vCPUs (Intel Xeon 6975P-C).", "Together these used 16 vCPU-minutes."]}}